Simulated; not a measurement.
{"formula": "SnIr3Te5", "space_group": "P2/m", "property": "band gap", "method": {"name": "HSE06, without phonons or spin–orbit coupling, but for the values that name the coupling", "program": "dft", "known_error": "In our tests HSE06 closed several narrow gaps, of up to 0.3 eV, and an optical one of 0.75 eV. A zero can also be false where the real crystal has a lower symmetry."}, "notes": ["The calculation keeps the crystal's symmetry, so it could miss a gap that needs orbitals or charges to order, or atoms to pair."], "values": {"band_gap_eV": 0.0, "band_gap_with_spin_orbit_eV": 0.0}, "structure": {"cell": {"a": 6.453, "b": 4.08, "c": 16.243, "beta": 91.05}, "sites": [["Sn", "2m", 0.3557, 0, 0.2567], ["Ir", "1a", 0, 0, 0], ["Ir", "1h", 0.5, 0.5, 0.5], ["Ir", "2m", 0.0071, 0, 0.663], ["Ir", "2n", 0.4981, 0.5, 0.1655], ["Te", "2m", 0.367, 0, 0.9266], ["Te", "2m", 0.3813, 0, 0.5953], ["Te", "2n", 0.1307, 0.5, 0.0947], ["Te", "2n", 0.1318, 0.5, 0.4257], ["Te", "2n", 0.1409, 0.5, 0.7564]], "relaxed_in": "r²SCAN", "starting_structure": "a calculated one from the Alexandria database"}, "ground_state": {"method": "r²SCAN", "program": "dft", "energy_above_hull_meV_per_atom": 12, "band_gap_eV": 0.0, "band_gap_with_spin_orbit_eV": 0.0, "magnetic_order": "none"}, "notes_on_the_results": {"notes": ["When HSE06 is made self-consistent with spin–orbit coupling, there is still no gap."]}, "run_times": {"this_property": ["HSE06 single point with band energies (18 atoms, 50 k-points, bands at 14 k-points): 61 s on 32 vCPUs (AMD EPYC).", "HSE06 single point (18 atoms, 50 k-points): 36 s on 32 vCPUs (AMD EPYC).", "r²SCAN+SOC single point with band energies (18 atoms, 60 k-points, with a search for the band edges over many further k-points): 69 s on 16 vCPUs (AMD EPYC).", "HSE06+SOC single point with band energies (18 atoms, 50 k-points, bands at 4 k-points): 20 min on 8 vCPUs (AMD EPYC).", "Together these used 3.9 vCPU-hours."]}}